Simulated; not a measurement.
{"formula": "BaFe2Se3", "space_group": "Pnma", "property": "sound speeds, the Debye temperature, and rough estimates of the thermal conductivity", "method": {"name": "Christoffel's equation for sound, starting from the crystal as relaxed in vdW-DF-cx", "program": "VASP 6.6.1", "in_general": "The elastic constants, from strained cells in the ground state's own method, give the speeds and the Debye temperature. Cahill's model gives the conductivity of a glass, and Slack's formula a rough one for the crystal, with no scattering calculated and the anharmonicity guessed from Poisson's ratio. In our test on 51 measured crystals, with r²SCAN's elastic constants, Slack's was typically off by a factor of 2.6, either way. The ground state's own program gives the stresses. Our own scripts fit the elastic constants to them, and apply the published formulas.", "caveats": ["The ground state's runs didn't search the filling of the open d or f shell, so a state of lower energy, perhaps with a gap, may have been missed."]}, "structure": {"cell": {"a": 11.418, "b": 5.331, "c": 8.978}, "sites": [["Ba", "4c", 0.1832, 0.25, 0.0224], ["Fe", "8d", 0.0056, 0.0014, 0.3499], ["Se", "4c", 0.1195, 0.25, 0.5083], ["Se", "4c", 0.3555, 0.25, 0.7302], ["Se", "4c", 0.3912, 0.25, 0.3106]], "relaxed_in": "vdW-DF-cx", "starting_structure": "a measured one from the Crystallography Open Database"}, "values": {"longitudinal_sound_speed_of_a_polycrystal_in_km/s": null, "shear_sound_speed_of_a_polycrystal_in_km/s": null, "Debye_mean_of_the_sound_speeds_in_km/s": null, "highest_sound_speed_in_any_direction_in_km/s": null, "lowest_sound_speed_in_any_direction_in_km/s": null, "acoustic_impedance_of_a_polycrystal_in_MRayl": null, "Debye_temperature_from_the_elastic_constants_in_K": null, "least_lattice_thermal_conductivity_at_300_K_by_Cahill's_model_in_W/(m_K)": null, "lattice_thermal_conductivity_at_300_K_by_Slack's_formula_in_W/(m_K)": null}, "notes_on_the_results": {"notes": ["Sound, from the elastic constants by VASP's vdW-DF-cx: not settled, since a strained cell's calculation failed."]}, "run_times": {"this_calculation": ["The learned potential PET-OMat, finite-difference Hessian to precondition DFT's relaxation (48 atoms): 17 s on 4 vCPUs (AMD EPYC).", "VASP, vdW-DF-cx relaxation in a fixed cell for the elastic constants, unfinished (48 atoms, 144 k-points, spin-polarised): 5.0 h on 32 vCPUs (AMD EPYC).", "Together these used 160 vCPU-hours."]}}